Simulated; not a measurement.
{"defect": "a vacancy of O", "passivant": "H", "place": "3.3 Å into the β-Ga₂O₃ from interface 1, β-Ga₂O₃(-201) under amorphous Al₂O₃", "stack": "amorphous Al₂O₃ on β-Ga₂O₃(-201)", "series": ["the passivants of one O vacancy (at O103, a vacancy of O) in a stack of amorphous Al₂O₃ on β-Ga₂O₃(-201), by the passivant", "H at the O vacancy of β-Ga₂O₃ in a stack of amorphous Al₂O₃ on β-Ga₂O₃(-201), by its depth at interface 1, β-Ga₂O₃(-201) under amorphous Al₂O₃"], "model": "The clean cell has 270 atoms and is 10.6 × 10.6 Å in the plane. It repeats 14 Å of β-Ga₂O₃ and 11 Å of amorphous Al₂O₃, with no vacuum. The periodic stack has 14 Å of β-Ga₂O₃(-201), at its own lattice, and 11 Å of amorphous Al₂O₃, with two abrupt interfaces and no hydrogen. The glass was melted and quenched between the crystal's faces, with springs to keep the crystal whole, on the learned potential NEP89, and then annealed on the learned potential PET-MAD, while a restraint kept the layers from polarising along the normal. This one was chosen from 8 that r²SCAN relaxed, by their energies, gaps, built-in fields and odd coordinations. r²SCAN aged it by keeping whichever of 350 local disturbances lowered it, and relaxed its atoms and its period. It keeps a mean in-plane tension of 4 GPa, the interfaces' own included. It is one model of many possible local structures. The Al₂O₃ has partly ordered, following the crystal, with its O in five planes, so it is no true glass, though its band edges are taken as the glass's.", "method": "Plane-wave PAW DFT in our DFT code, with waves that fade out about a cutoff of 510 eV and end at 561, the one k-point (¼, ¼, ¼) and 0.01 eV of Gaussian smearing. The meta-GGA r²SCAN and the screened hybrid HSE06 each relaxed all the atoms, at a fixed lattice. The learned potential PET-MAD, which knows no charge, relaxed 46 starts of the bare defect and 44 with the passivant, and proposed their forms. Rough neutral single points, and then the relaxed states' orbitals, suggested which charges could be stable with the Fermi level between about 0.0 and 4.4 eV on HSE06's scale below. No charge past ±4 was tried, nor past ±2 in a cell that differs from the clean one only by an O atom or an added H. r²SCAN relaxed the likeliest forms, and any that were built by rule, with the charge +2, +1, 0 or −1 when bare and +3, +2, +1 or 0 with the passivant. In each charge that the bare defect or the passivated one held, it also relaxed any new form among the lowest two that another learned potential found from those forms and 32 or more distortions. For the bare and the passivated defect that search had two rounds, whose starts and forms are counted together, repeats included. The second had more and other distortions, and handed up to twice as many forms to r²SCAN. HSE06 relaxed the lowest of them, and further starts. Each charge's lowest state was then solved again with a free spin and a search for lower electronic states. A charge counts only if it stays at the defect, and its periodic images are removed by this study's own solution of Komsa and Pasquarello's model for layered dielectrics. The single points are only of the charges that HSE06 holds. So small a cell can't show a shallow level. A layer's band edges are calculated apart, in the same functional on a k-mesh, and lined up by the potential at its inner atoms. They are the bulk material's, and lack a thin layer's confinement, though a monolayer's are those of the lone sheet. A crystal's have r²SCAN's shift from spin–orbit coupling, which nothing else has, and a glass's lie in the tails of its bands. No energy has vibrations or temperature.", "known_errors": "Against 10 measured activation energies of H₂'s reaction with dangling bonds and of the H's loss, with zero-point terms, HSE06 was 0.35 eV off on average (16% of their size). That missed our marks, but beat predicting no change between like cases. The others' mean misses were: HISS 0.36 eV (17%), r²SCAN 0.39 eV (18%). At the Si and Ge of a channel, its barriers counted from H₂ in the gas were on average 0.33 eV too low (21%), and its energies to free an H atom 0.48 eV too high (18%). Some of the measured barriers count from H₂ dissolved in the oxide, which could move that first error by 0.1 eV (6%) either way. Those are all in Si, SiGe, SiC or SiO₂, and no other material's, passivant's or step's energy was checked. r²SCAN's anharmonic X–H stretches were on average 2.6% from 12 measured ones, some of them on free surfaces. That failed our check, as it did no better between like cases than predicting no change. Against 10 measured levels of dangling bonds at Si and SiC under SiO₂, HSE06 was 0.58 eV off on average (28% of the gap). That failed our check, as it did no better between like cases than predicting no change. On Si its +1/0 levels were on average 0.31 eV too low (28%), and its 0/−1 levels 0.13 eV too high (12%). On SiC those of a C adatom over a second-layer C, which may not be the measured centre, were 2.01 eV too high (62%). Against 46 measured levels of main-group defects in bulk crystals, placed in the middle of such stacks' channels, HSE06 gave a value for 43, and was 0.13 eV off on average (7% of the gap). That missed our marks, but beat predicting no change between like cases. Against 24 measured levels of transition metals placed likewise, HSE06 was 0.18 eV off on average (13% of the gap). That passed our check. Against 9 measured levels in insulators, which are less surely assigned, HSE06 gave a value for 7, and was 0.54 eV off on average (8% of the insulator's calculated gap), mostly too low. That missed our marks, but beat predicting no change between like cases. Against 36 measured valence offsets at insulators, HSE06 was 0.73 eV off on average (36% of their size), mostly too low. That missed our marks, but beat predicting no change between like cases. HSE06's isotropic hyperfine couplings were a median of 22% from 9 measured ones. That missed our marks, but beat predicting no change between like cases. This stack's HSE06 barrier for holes from β-Ga₂O₃ into amorphous Al₂O₃, as a mean over its interfaces, is 0.77 eV (14% of the latter layer's calculated gap) under the median of 3 laboratories' measurements, which span 0.8 eV. A 4×4 k-mesh moved r²SCAN's formation energies of seven defects by up to 0.03 eV (about 1%) in a stack on Si that is 12 Å wide, and a Si vacancy's by 0.18 eV (about 5%) in one of 11 Å. The search for forms had one round unless the method says two, and it can miss a lower one, above all in a glass. After one round, a harder search put some charge over 0.1 eV lower in r²SCAN in 18 of 70 random defects, by 0.55 eV on average (19% of those formation energies) and up to 1.3. After two, a third round did so in 8 of 50 others, by 0.47 eV on average (23% of those formation energies) and up to 1.0. A state with fewer than two unpaired electrons had our DFT code's light search for lower electronic states, and its standard one lowered none of 180 such states. In 139 defects, VASP's r²SCAN levels on the same structures differed by 0.02 eV on average (0.8% of the first layer's HSE06 gap). In 73 cases drawn at random, a wider search from another seed found a passivated form over 0.1 eV lower in r²SCAN for 21, by up to 3.44 eV (74% of its binding energy). In 69 cases, VASP's r²SCAN binding energy on the same structures differed by 0.03 eV on average (0.5%).", "notes": ["In HSE06's charge +3 the passivant has left the vacancy's neighbours, and bonds only to O99. That charge's energies and levels are those of the open vacancy with the passivant beside it.", "In HSE06's charge +2 the passivant has left the vacancy's neighbours, and bonds only to O99. That charge's energies and levels are those of the open vacancy with the passivant beside it.", "The lone interstitial: In HSE06's charge +1 it brings the new bond O105–H271.", "In HSE06 the valence band of amorphous Al₂O₃ reaches into the gap of β-Ga₂O₃, to 0.69 eV, so a level or a Fermi level under that lies in that band."], "conventions": "Edges, levels and orbitals count from each functional's own valence edge of β-Ga₂O₃, where that layer comes nearest to the bare defect, though a lone interstitial inside that layer counts from the edge at its own place. A built-in field makes that edge vary with depth, which moves any energy that changes the charge. A binding energy is what it takes to remove the passivant, and a reaction energy is negative where passivation gives energy off. An energy at an edge or at mid-gap has the Fermi level there in β-Ga₂O₃, and each defect in its lowest held charge. Atoms keep their numbers in the clean stack, added ones follow those, and z runs across the layers. Each near atom is at its periodic image nearest the defect, so a bond may cross the cell's edge. An IAO charge is an atom's charge in our DFT code's intrinsic atomic orbitals.", "band_edges_eV": {"HSE06": {"β-Ga₂O₃": {"valence": 0.0, "conduction": 4.19}, "amorphous Al₂O₃": {"valence": 0.69, "conduction": 6.13}}, "HISS": {"β-Ga₂O₃": {"valence": 0.0, "conduction": 5.35}, "amorphous Al₂O₃": {"valence": 0.75, "conduction": 7.26}}, "TASK": {"β-Ga₂O₃": {"valence": 0.0, "conduction": 4.22}, "amorphous Al₂O₃": {"valence": 0.74, "conduction": 6.86}}, "r²SCAN": {"β-Ga₂O₃": {"valence": 0.0, "conduction": 3.02}, "amorphous Al₂O₃": {"valence": 0.68, "conduction": 5.05}}, "G₀W₀ from HSE06, in the bulk crystal, on HSE06's scale, with no like correction to the defect's levels": {"known_error": "G₀W₀'s edges aren't shown to be better than the hybrids'. It has no vertex terms or vibrations, its gap of Si is 1.41 eV, or 26% over the 1.12 measured at room temperature, and a start from r²SCAN made seven crystals' gaps 6 to 15% narrower.", "β-Ga₂O₃": {"valence": -1.09, "conduction": 4.38}}}, "binding_energy_eV": {"against a free H atom": {"with both in charge +2": {"HSE06": 1.59, "HISS": 1.55, "r²SCAN": 1.72}, "with both in charge +1": {"HSE06": 3.55, "HISS": 3.69, "r²SCAN": 3.61}, "at the valence edge": {"HSE06": 4.68, "HISS": 5.27, "r²SCAN": 3.84}, "at mid-gap": {"HSE06": 2.59, "HISS": 2.59, "r²SCAN": 2.85}, "at the conduction edge": {"HSE06": 2.22, "HISS": 1.93, "r²SCAN": 2.58}}, "against interstitial H, as found at one place 4.3 Å into the β-Ga₂O₃": {"at the valence edge, where HSE06 gives that the charge +1": {"HSE06": -0.62}, "at mid-gap, where HSE06 gives that the charge +1": {"HSE06": -0.62, "r²SCAN": -0.09}, "at the conduction edge, where HSE06 gives that the charge +1": {"HSE06": 1.11, "r²SCAN": 1.15}}}, "reaction_energy_at_mid-gap_eV": {"exchanging atoms with H₂ molecules": {"HSE06": -0.32, "HISS": -0.33, "r²SCAN": -0.52}}, "effect on the gap of β-Ga₂O₃": {"bare, it has a deep level in the gap; with the passivant, it has a deep level in the gap, but in charge +3 the passivant has left the vacancy": ["HSE06", "HISS", "TASK", "r²SCAN"]}, "lowest_held_charges_as_the_Fermi_level_rises_through_that_gap": {"bare": {"HSE06": ["+2", "0"], "HISS": ["+2", "0"], "TASK": ["+2", "0"], "r²SCAN": ["+2", "0"]}, "passivated": {"HSE06": ["+3", "+1"], "HISS": ["+3", "+1"], "TASK": ["+3", "+1"], "r²SCAN": ["+3", "+1"]}}, "charge_transition_levels_eV": {"bare": {"+2/+1, which are never the lowest together in HSE06": {"HSE06": 3.26, "HISS": 3.91, "TASK": 2.49, "r²SCAN": 2.27}, "+2/0": {"HSE06": 3.06, "HISS": 3.76, "TASK": 2.32, "r²SCAN": 2.13}, "+1/0, which are never the lowest together in HSE06": {"HSE06": 2.86, "HISS": 3.6, "TASK": 2.14, "r²SCAN": 1.99}}, "passivated": {"+3/+2, which are never the lowest together in HSE06": {"HSE06": 3.09, "HISS": 3.72, "TASK": 2.34, "r²SCAN": 2.12}, "+3/+1": {"HSE06": 2.2, "HISS": 2.75, "TASK": 1.26, "r²SCAN": 1.25}, "+2/+1, which are never the lowest together in HSE06": {"HSE06": 1.3, "HISS": 1.78, "TASK": 0.17, "r²SCAN": 0.38}}}, "agreement_of_the_functionals": {"spread_of_the_binding_energy_at_mid-gap": "0.26 eV, or 10% of HSE06's binding energy", "all_give_the_reaction_with_the_elements_one_sign": true}, "bare_at_mid-gap_in_HSE06": [{"charge": "+2", "net_spin_moment_mu_B": 0, "atoms": [{"atom": "Ga41", "bonds_angstrom": {"O99": 1.799, "O63": 1.799, "O96": 1.801}, "bond_angles_degrees": [114.1, 114.6, 114.8], "iao_charge": 1.16, "iao_charge_in_the_clean_stack": 1.14}, {"atom": "Ga47", "bonds_angstrom": {"O145": 1.865, "O129": 1.885, "O112": 1.935, "O105": 1.955, "O121": 2.062}, "iao_charge": 1.14, "iao_charge_in_the_clean_stack": 1.12}, {"atom": "Ga46", "bonds_angstrom": {"O144": 1.867, "O125": 1.897, "O111": 1.942, "O106": 1.946, "O121": 2.023}, "iao_charge": 1.14, "iao_charge_in_the_clean_stack": 1.12}], "distances_across_the_defect_angstrom": {"Ga47–Ga46": 3.42, "Ga41–Ga47": 4.6, "Ga41–Ga46": 4.63}, "largest_move_of_a_host_atom_angstrom": {"within 5 Å": 1.13, "beyond": 0.2}, "included_correction_for_periodic_images_eV": 0.29}], "passivated_in_HSE06": [{"charge": "+3", "net_spin_moment_mu_B": 0, "atoms": [{"atom": "H271", "bonds_angstrom": {"O99": 0.997}, "iao_charge": 0.38}, {"atom": "Ga49", "bonds_angstrom": {"O148": 1.876, "O101": 1.927, "O109": 1.942, "O130": 2.0, "O126": 2.082}, "iao_charge": 1.13, "iao_charge_in_the_clean_stack": 1.12}, {"atom": "O115", "bonds_angstrom": {"Ga40": 1.916, "Ga51": 2.052, "Ga55": 2.14, "Ga41": 2.15}, "bond_angles_degrees": [80.5, 85.6, 94.0, 95.2, 129.4, 133.9], "iao_charge": -0.74, "iao_charge_in_the_clean_stack": -0.74}], "new_bonds_angstrom": {"Ga41–O84": 2.28, "Ga41–O85": 2.24, "Ga41–O115": 2.15, "O99–H271": 1.0}, "broken_bonds_angstrom": {"Ga49–O115": 2.34}, "largest_move_of_a_host_atom_angstrom": {"within 5 Å": 1.29, "beyond": 0.18}, "included_correction_for_periodic_images_eV": 0.64, "near_atoms_angstrom": {"H271": [0.16, -2.03, 0.81], "Ga47": [-1.92, -0.4, 1.44], "Ga46": [0.55, 1.96, 1.45], "O99": [0.45, -2.57, 0.03], "O145": [-0.54, -1.5, 2.17], "O96": [2.7, -0.6, 0.04], "O121": [-1.16, 1.28, 2.27], "O144": [1.55, 0.63, 2.31], "O112": [-2.77, 0.81, 0.22], "O73": [1.55, -2.38], "Ga41": [1.96, -1.92, -0.97], "O79": [-1.55, -0.57, -2.39], "O111": [-0.66, 2.88, 0.24], "O105": [-2.33, -1.91, 0.22], "O106": [2.03, 2.3, 0.23], "O63": [1.26, -1.29, -2.53], "Ga38": [-2.73, 0.64, -1.68], "Ga55": [3.79, -1.63, 1.28], "Ga51": [1.67, -3.89, 1.37], "O115": [3.18, -3.32, 0.11], "Ga40": [3.66, -3.79, -1.69], "O109": [-4.54, -4.09, 0.16], "O130": [4.93, -2.96, 2.23], "O101": [4.26, 4.46, 0.21], "O126": [2.85, -5.0, 2.39], "Ga49": [4.62, -4.71, 1.32], "O148": [-4.64, 4.86, 2.54]}}, {"charge": "+2", "net_spin_moment_mu_B": 1, "atoms": [{"atom": "H271", "bonds_angstrom": {"O99": 1.007}, "iao_charge": 0.37}, {"atom": "Ga41", "bonds_angstrom": {"O63": 1.825, "O96": 1.837, "O99": 1.959}, "bond_angles_degrees": [104.3, 106.0, 106.9], "iao_charge": 0.84, "iao_charge_in_the_clean_stack": 1.14}], "new_bonds_angstrom": {"O99–H271": 1.01}, "largest_move_of_a_host_atom_angstrom": {"within 5 Å": 0.29, "beyond": 0.12}, "hirshfeld_spins": {"Ga41": 0.45, "O96": 0.07}, "hyperfine_couplings_MHz": [{"atom": "Ga41", "isotope": "Ga-69", "isotropic": 2903.5, "principal_values": [2816.4, 2817.8, 3076.2]}, {"atom": "O96", "isotope": "O-17", "isotropic": -48.9, "principal_values": [-73.1, -37.2, -36.4]}, {"atom": "O99", "isotope": "O-17", "isotropic": -41.3, "principal_values": [-60.5, -31.8, -31.6]}, {"atom": "Ga47", "isotope": "Ga-69", "isotropic": 34.6, "principal_values": [29.4, 29.8, 44.4]}], "localised_orbitals": [{"eV": 1.28, "spin": "up", "filling": 1.0, "share_on_the_near_atoms": 0.69, "largest_shares": {"Ga41": 0.42, "O96": 0.08}}, {"eV": 3.3, "spin": "down", "filling": 0.0, "share_on_the_near_atoms": 0.62, "largest_shares": {"Ga41": 0.34, "Ga46": 0.06, "Ga47": 0.06, "O96": 0.06}}], "included_correction_for_periodic_images_eV": 0.3}, {"charge": "+1", "net_spin_moment_mu_B": 0, "atoms": [{"atom": "H271", "bonds_angstrom": {"Ga41": 1.624}, "iao_charge": -0.18}], "new_bonds_angstrom": {"Ga41–H271": 1.62}, "largest_move_of_a_host_atom_angstrom": {"within 5 Å": 0.27, "beyond": 0.07}, "included_correction_for_periodic_images_eV": 0.06}], "hydrogen's_vibrations_in_r²SCAN": {"charge": "+1", "stretches_with_only_that_bond's_atoms_moving_per_cm": [{"bond": "Ga41–H271", "length_angstrom": 1.618, "with_H": {"harmonic": 1649, "anharmonic_fundamental": 1593}, "with_D": {"harmonic": 1174, "anharmonic_fundamental": 1146}}], "harmonic_modes_of_its_H_with_all_other_atoms_held_per_cm": [720, 743, 1644], "their_zero_point_energy_eV": {"H": 0.193, "D": 0.136}}, "higher_forms_with_the_passivant": {"charge +3": {"HSE06": [{"eV_higher": 0.03, "net_spin_moment_mu_B": 0, "new_bonds_angstrom": {"Ga41–O84": 2.23, "Ga41–O85": 2.29, "Ga41–O115": 2.14, "O96–H271": 1.0}, "broken_bonds_angstrom": {"Ga49–O115": 2.35}}], "r²SCAN": [{"eV_higher": 0.04, "net_spin_moment_mu_B": 0, "new_bonds_angstrom": {"Ga41–O84": 2.23, "Ga41–O85": 2.28, "Ga41–O115": 2.16, "O96–H271": 1.01}, "broken_bonds_angstrom": {"Ga49–O115": 2.3}}]}, "charge +2": {"r²SCAN": [{"eV_higher": 0.04, "net_spin_moment_mu_B": 1, "new_bonds_angstrom": {"O96–H271": 1.02}}, {"eV_higher": 0.72, "net_spin_moment_mu_B": 1, "new_bonds_angstrom": {"Ga41–O85": 2.27, "Ga41–O115": 2.19, "O99–H271": 1.01}}]}, "charge +1": {"r²SCAN": [{"eV_higher": 0.8, "net_spin_moment_mu_B": 0, "new_bonds_angstrom": {"O96–H271": 1.02}}, {"eV_higher": 1.13, "net_spin_moment_mu_B": 0, "new_bonds_angstrom": {"O99–H271": 1.0}}, {"eV_higher": 1.22, "net_spin_moment_mu_B": 0, "new_bonds_angstrom": {"Ga41–Ga47": 2.55, "O145–H271": 1.02}, "broken_bonds_angstrom": {"Ga47–O121": 2.52, "Ga47–O129": 2.82}}, {"eV_higher": 1.33, "net_spin_moment_mu_B": 0, "new_bonds_angstrom": {"Ga41–Ga47": 2.48, "O121–H271": 0.98, "Al153–O211": 2.01}, "broken_bonds_angstrom": {"Ga47–O121": 2.94, "Ga47–O129": 2.91}}]}}, "charges_tried_and_not_held_with_the_passivant": {"HSE06": {"0": "an electron lay in the stack's own empty states, wholly or in part"}, "r²SCAN": {"0": "an electron lay in the stack's own empty states, wholly or in part"}}, "run_times": ["r²SCAN relaxation in our DFT code, 30 runs (269 to 271 atoms): 60 to 564 s each on 16 vCPUs (AMD EPYC, AMD EPYC 9755, AMD EPYC 9R45, Intel Xeon, Intel Xeon 6975P-C, Intel Xeon Platinum 8259CL).", "search of the defect's forms with the learned potential PET-MAD, 6 runs (269 to 271 atoms): 216 to 351 s each on 16 vCPUs (AMD EPYC, Intel Xeon).", "r²SCAN single point with a search for lower states in our DFT code, 3 runs (270 to 271 atoms): 108 to 288 s each on 16 vCPUs (AMD EPYC, Intel Xeon 6975P-C, Intel Xeon Platinum 8488C).", "r²SCAN rough single points on the proposed forms in our DFT code, 9 runs (269 to 271 atoms): 84 to 859 s each on 16 vCPUs (AMD EPYC, AMD EPYC 9755, Intel Xeon, Intel Xeon 6975P-C).", "r²SCAN relaxation in our DFT code, 30 runs (269 to 270 atoms): 10 to 25 s each on one H100.", "relaxations with a learned potential, and not DFT, 17 runs (269 to 271 atoms): 9 to 19 s each on one shared H100.", "r²SCAN single point with a search for lower states in our DFT code, 6 runs (269 to 270 atoms): 11 to 17 s each on one H100.", "HSE06 relaxation in our DFT code, 4 runs (270 to 271 atoms): 278 to 2,872 s each on 16 vCPUs (AMD EPYC, Intel Xeon, Intel Xeon 6975P-C).", "HSE06 single point with a search for lower states in our DFT code, 3 runs (270 to 271 atoms): 558 to 872 s each on 32 vCPUs (AMD EPYC, Intel Xeon).", "HSE06 relaxation in our DFT code, 9 runs (269 to 270 atoms): 14 to 33 s each on one H100.", "HSE06 single point with a search for lower states in our DFT code, 6 runs (269 to 270 atoms): 35 to 69 s each on one H100.", "HISS single point with a search for lower states in our DFT code, 6 runs (269 to 270 atoms): 49 to 92 s each on one H100.", "HISS single point with a search for lower states in our DFT code (270 atoms): 734 s on 32 vCPUs (AMD EPYC).", "TASK single point with a search for lower states in our DFT code, 6 runs (269 to 270 atoms): 12 to 17 s each on one H100.", "TASK single point with a search for lower states in our DFT code (270 atoms): 107 s on 16 vCPUs (AMD EPYC).", "r²SCAN displacements of hydrogen in our DFT code (270 atoms): 557 s on 16 vCPUs (Intel Xeon 6975P-C)."]}